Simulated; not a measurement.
{"material": "amorphous Hf₆₈Al₃₂ oxide", "family": "amorphous high-κ oxides", "design": {"base": "Hf", "second": "Al", "second_percent": 32, "third": null, "third_percent": 0, "fourth": null, "fourth_percent": 0, "nitrogen": 0}, "nominal_atomic_percent": {"Al": 11.27, "Hf": 23.94, "O": 64.79}, "method": "One cell of this glass, which learned potentials quenched from the melt and DFT then relaxed. One cell's values scatter about the glass's. Springs kept the hot anions from pairing. So fast a quench leaves more disorder than a real glass has, and the composition may really crystallise or unmix. VASP then calculated the cells in r²SCAN+rVV10 at one k-point, without spin. A cell counts as relaxed if no force is over 0.15 eV/Å. A learned potential proposes how the ions follow a strain or a field, and directions in which it slides are pinned. That can leave one cell's modulus a fifth too high. The moduli are Voigt's averages, an upper bound. Neighbours are counted within 1.32 times the cation's usual distance to its three nearest anions, and their means are over the cations. The mean bond length averages each kind of bond's median. The formation energy is from the elements' crystals and molecules, whose runs had their own cutoff and k-meshes, with no correction. The electrons' responses are plain r²SCAN's. The spectrum is of independent electrons on a finer mesh, with the empty bands raised by HSE06's shift. Tauc's line is fitted where α is 30,000 to 200,000 per cm, and no gap is given where it ends well below the cells' lowest transitions. The index is at 633 nm, from ε∞ in a finite field, with that spectrum's dispersion.", "check_against_measurements": {"summary": "Against measurements on dense films and bulk glasses of oxides and oxynitrides, this method's mean error, and its root-mean-square error in a change, were: density 1% low and 5% (45 cases); Young's modulus 18% low and 21% (29 cases); index 1% high and 3% (34 cases); dielectric constant κ 3% low and 37% (76 cases); Tauc gap 13% low and 23% (31 cases, and 1 with no value). Over amorphous materials of all sorts, they were 1% high and 2% for 50 bond lengths, and 1% high and 13% for 53 coordination numbers. No formation energy or thermal conductivity was compared.", "properties": {"density": {"bar": "met", "least_change_taken_as_resolved": "12%"}, "Young's modulus": {"bar": "missed, with an error in a change of 21% (23% among films), against a bar of 11% and 64% for predicting no change", "least_change_taken_as_resolved": "26%"}, "refractive index": {"bar": "missed, with an error in a change of 4.1% among films, against a bar of 3.5% and 19% for predicting no change", "least_change_taken_as_resolved": "7%"}, "dielectric constant κ": {"bar": "missed, with an error in a change of 37% (45% among films), against a bar of 15% and 90% for predicting no change", "least_change_taken_as_resolved": "57%"}, "Tauc gap": {"bar": "missed, with an error in a change of 23%, against a bar of 9% and 39% for predicting no change", "least_change_taken_as_resolved": "26%"}, "mean bond length": {"bar": "missed, with an error in a change of 2.7% among films, against a bar of 2% and 22% for predicting no change", "least_change_taken_as_resolved": "4%"}, "mean coordination number": {"bar": "missed, with an error in a change of 13% (15% among films), against a bar of 10% and 69% for predicting no change", "least_change_taken_as_resolved": "17%"}}}, "atoms_in_the_cell": {"Al": 12, "Hf": 24, "O": 66}, "density_g_per_cm3": 7.759, "youngs_modulus_gpa": 155.416, "mean_coordination": 5.778, "mean_bond_length_angstrom": 2.026, "formation_energy_ev_per_atom": -3.584, "static_dielectric_constant": 15.065, "refractive_index": 1.968, "tauc_gap_ev": 5.797, "bulk_modulus_gpa": 145.729, "shear_modulus_gpa": 58.769, "electronic_dielectric_constant": 3.775, "hse06_gap_between_levels_at_gamma_ev": 5.659, "failures": [], "structure_from_the_learned_potential": {"cubic_cell_side_angstrom": 10.668, "positions_angstrom": {"Al": [[4.818, 8.027, 3.911], [8.685, 1.157, 6.526], [7.307, 9.559, 7.386], [7.73, 3.604, 4.467], [6.085, 10.445, 4.822], [1.54, 3.73, 6.74], [2.859, 9.202, 5.425], [9.673, 5.914, 7.706], [3.077, 5.494, 8.935], [1.436, 6.776, 6.728], [2.371, 8.722, 8.775], [9.849, 5.958, 3.207]], "Hf": [[10.399, 0.071, 2.012], [3.198, 9.074, 1.425], [3.338, 1.692, 4.79], [4.454, 2.465, 8.235], [9.996, 8.826, 5.298], [2.286, 6.409, 3.509], [8.568, 5.806, 10.578], [8.85, 3.103, 1.808], [6.283, 6.997, 8.77], [5.648, 4.318, 10.553], [5.035, 10.417, 9.603], [10.03, 8.659, 9.273], [7.505, 6.631, 5.462], [0.42, 3.487, 9.856], [6.277, 0.933, 2.161], [7.546, 3.595, 7.85], [4.505, 5.2, 5.982], [1.285, 3.338, 3.087], [8.408, 0.796, 10.043], [0.98, 6.584, 0.625], [4.974, 4.303, 3.076], [1.424, 0.536, 7.132], [6.643, 7.223, 1.96], [3.32, 2.024, 0.774]], "O": [[2.665, 6.085, 5.585], [5.468, 0.769, 7.985], [3.813, 3.584, 9.942], [9.55, 4.667, 9.038], [9.927, 9.664, 3.564], [4.805, 9.249, 5.237], [9.381, 6.943, 4.669], [3.153, 4.368, 7.478], [6.911, 10.197, 3.301], [7.271, 0.123, 6.109], [6.3, 2.75, 9.415], [2.798, 1.983, 2.881], [6.505, 4.887, 4.637], [8.123, 8.408, 6.302], [6.95, 7.324, 0.019], [2.099, 0.112, 5.141], [2.622, 7.036, 8.071], [10.258, 4.755, 0.966], [4.45, 6.214, 3.997], [9.837, 7.326, 0.109], [6.609, 0.176, 0.08], [10.468, 1.995, 2.72], [0.866, 10.0, 8.598], [1.555, 2.93, 5.124], [0.72, 5.103, 3.842], [8.275, 1.149, 1.559], [3.135, 1.759, 6.853], [8.528, 1.817, 8.181], [7.006, 2.76, 3.081], [3.023, 8.432, 3.733], [3.662, 8.997, 10.045], [5.682, 3.736, 7.088], [7.581, 4.153, 0.722], [5.832, 6.587, 6.76], [8.442, 6.426, 2.094], [1.285, 8.139, 10.088], [5.599, 5.566, 1.633], [1.601, 10.265, 1.65], [8.355, 5.212, 6.713], [0.486, 7.056, 2.534], [4.202, 3.594, 4.825], [8.184, 2.701, 5.87], [8.46, 7.065, 8.696], [7.023, 5.116, 9.181], [9.632, 2.344, 10.589], [2.758, 7.092, 1.472], [10.152, 0.167, 6.27], [9.04, 4.29, 3.511], [8.522, 9.952, 8.593], [4.682, 5.964, 9.522], [2.85, 9.584, 7.235], [1.239, 8.207, 5.554], [5.036, 8.472, 2.165], [0.932, 2.558, 8.021], [5.035, 2.926, 1.476], [1.623, 5.199, 9.887], [5.127, 1.091, 4.141], [10.594, 7.501, 7.571], [0.549, 5.189, 6.954], [2.939, 4.62, 2.617], [5.998, 8.943, 8.38], [4.371, 0.252, 1.267], [6.591, 7.611, 3.991], [1.505, 2.815, 0.778], [3.485, 1.115, 9.619], [9.726, 10.129, 0.167]]}}, "structure_relaxed_by_dft": {"cubic_cell_side_angstrom": 10.662, "positions_angstrom": {"Al": [[4.814, 8.019, 3.901], [8.689, 1.157, 6.527], [7.299, 9.56, 7.38], [7.732, 3.606, 4.47], [6.086, 10.436, 4.814], [1.54, 3.734, 6.729], [2.866, 9.199, 5.432], [9.663, 5.914, 7.699], [3.077, 5.475, 8.94], [1.433, 6.77, 6.723], [2.365, 8.71, 8.769], [9.843, 5.958, 3.21]], "Hf": [[10.371, 0.064, 2.017], [3.186, 9.071, 1.418], [3.343, 1.699, 4.786], [4.455, 2.469, 8.231], [9.992, 8.81, 5.323], [2.289, 6.404, 3.503], [8.555, 5.802, 10.573], [8.842, 3.099, 1.808], [6.278, 6.989, 8.748], [5.646, 4.324, 10.557], [5.027, 10.405, 9.577], [10.022, 8.661, 9.277], [7.506, 6.631, 5.452], [0.415, 3.482, 9.846], [6.258, 0.933, 2.146], [7.544, 3.596, 7.849], [4.499, 5.2, 5.983], [1.28, 3.345, 3.075], [8.39, 0.796, 10.037], [0.977, 6.57, 0.627], [4.994, 4.292, 3.082], [1.434, 0.539, 7.13], [6.648, 7.241, 1.952], [3.313, 2.028, 0.779]], "O": [[2.65, 6.068, 5.579], [5.481, 0.773, 7.966], [3.804, 3.6, 9.937], [9.544, 4.665, 9.032], [9.92, 9.663, 3.586], [4.804, 9.244, 5.231], [9.382, 6.937, 4.672], [3.147, 4.361, 7.475], [6.897, 10.181, 3.282], [7.277, 0.124, 6.096], [6.297, 2.746, 9.42], [2.806, 1.997, 2.878], [6.507, 4.885, 4.634], [8.113, 8.399, 6.308], [6.943, 7.307, 0.009], [2.106, 0.119, 5.151], [2.612, 7.018, 8.072], [10.254, 4.74, 0.968], [4.451, 6.207, 4.003], [9.834, 7.311, 0.103], [6.592, 0.169, 0.078], [10.465, 1.988, 2.698], [0.865, 9.99, 8.596], [1.558, 2.934, 5.116], [0.719, 5.105, 3.83], [8.261, 1.144, 1.554], [3.141, 1.771, 6.848], [8.524, 1.819, 8.18], [7.003, 2.761, 3.085], [3.019, 8.427, 3.735], [3.654, 8.99, 10.038], [5.677, 3.739, 7.088], [7.578, 4.145, 0.716], [5.833, 6.582, 6.749], [8.44, 6.418, 2.093], [1.283, 8.13, 10.084], [5.612, 5.561, 1.643], [1.586, 10.271, 1.65], [8.345, 5.21, 6.708], [0.482, 7.056, 2.531], [4.209, 3.593, 4.827], [8.18, 2.699, 5.871], [8.454, 7.057, 8.684], [7.017, 5.113, 9.177], [9.622, 2.337, 10.582], [2.756, 7.084, 1.469], [10.154, 0.165, 6.277], [9.039, 4.29, 3.508], [8.512, 9.951, 8.586], [4.684, 5.961, 9.51], [2.86, 9.579, 7.242], [1.25, 8.208, 5.56], [5.022, 8.463, 2.154], [0.934, 2.559, 8.016], [5.041, 2.911, 1.477], [1.611, 5.192, 9.871], [5.128, 1.09, 4.133], [10.576, 7.506, 7.544], [0.541, 5.186, 6.95], [2.945, 4.614, 2.625], [5.996, 8.938, 8.374], [4.354, 0.25, 1.271], [6.582, 7.604, 3.988], [1.501, 2.823, 0.772], [3.493, 1.123, 9.608], [9.705, 10.111, 0.173]]}}, "run_times": ["melt and quench on the learned potential PET-MAD-S 1.6 (with VASP's single points, to correct its pressure), 6 runs (97 to 102 atoms): 4,444 to 12,273 s each on 4 vCPUs (AMD EPYC).", "r²SCAN+rVV10 relaxation in VASP, 6 runs (97 to 102 atoms): 190 to 463 s each on 16 vCPUs (AMD EPYC, Intel Xeon).", "r²SCAN response to a field in VASP, 4 runs (97 to 102 atoms): 680 to 1,281 s each on 16 vCPUs (AMD EPYC, Intel Xeon).", "r²SCAN+rVV10 force constants in VASP, 4 runs (97 to 102 atoms): 431 to 697 s each on 16 vCPUs (AMD EPYC).", "r²SCAN+rVV10 elastic constants in VASP, 6 runs (97 to 102 atoms): 684 to 2,254 s each on 16 vCPUs (AMD EPYC, Intel Xeon).", "HSE06 levels in VASP, 4 runs (97 to 102 atoms): 138 to 263 s each on 16 vCPUs (AMD EPYC, Intel Xeon).", "r²SCAN optical spectrum in VASP, 4 runs (97 to 102 atoms): 294 to 1,112 s each on 16 vCPUs (AMD EPYC)."]}